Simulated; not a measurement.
{"material": "amorphous Al₇₅P₁₈Ge₇ oxide", "family": "silicate glasses and oxynitrides", "design": {"base": "Al", "second": "P", "second_percent": 18, "third": "Ge", "third_percent": 7, "fourth": null, "fourth_percent": 0, "nitrogen": 0}, "nominal_atomic_percent": {"Al": 27.62, "Ge": 2.58, "O": 63.17, "P": 6.63}, "method": "One cell of this glass, which learned potentials quenched from the melt and DFT then relaxed. One cell's values scatter about the glass's. Springs kept the hot anions from pairing. So fast a quench leaves more disorder than a real glass has, and the composition may really crystallise or unmix. VASP then calculated the cells in r²SCAN+rVV10 at one k-point, without spin. A cell counts as relaxed if no force is over 0.15 eV/Å. A learned potential proposes how the ions follow a strain or a field, and directions in which it slides are pinned. That can leave one cell's modulus a fifth too high. The moduli are Voigt's averages, an upper bound. Neighbours are counted within 1.32 times the cation's usual distance to its three nearest anions, and their means are over the cations. The mean bond length averages each kind of bond's median. The formation energy is from the elements' crystals and molecules, whose runs had their own cutoff and k-meshes, with no correction. The electrons' responses are plain r²SCAN's. The spectrum is of independent electrons on a finer mesh, with the empty bands raised by HSE06's shift. Tauc's line is fitted where α is 30,000 to 200,000 per cm, and no gap is given where it ends well below the cells' lowest transitions. The index is at 633 nm, from ε∞ in a finite field, with that spectrum's dispersion.", "check_against_measurements": {"summary": "Against measurements on dense films and bulk glasses of oxides and oxynitrides, this method's mean error, and its root-mean-square error in a change, were: density 1% low and 5% (45 cases); Young's modulus 18% low and 21% (29 cases); index 1% high and 3% (34 cases); dielectric constant κ 3% low and 37% (76 cases); Tauc gap 13% low and 23% (31 cases, and 1 with no value). Over amorphous materials of all sorts, they were 1% high and 2% for 50 bond lengths, and 1% high and 13% for 53 coordination numbers. No formation energy or thermal conductivity was compared.", "properties": {"density": {"bar": "met", "least_change_taken_as_resolved": "12%"}, "Young's modulus": {"bar": "missed, with an error in a change of 21% (23% among films), against a bar of 11% and 64% for predicting no change", "least_change_taken_as_resolved": "26%"}, "refractive index": {"bar": "missed, with an error in a change of 4.1% among films, against a bar of 3.5% and 19% for predicting no change", "least_change_taken_as_resolved": "7%"}, "dielectric constant κ": {"bar": "missed, with an error in a change of 37% (45% among films), against a bar of 15% and 90% for predicting no change", "least_change_taken_as_resolved": "57%"}, "Tauc gap": {"bar": "missed, with an error in a change of 23%, against a bar of 9% and 39% for predicting no change", "least_change_taken_as_resolved": "26%"}, "mean bond length": {"bar": "missed, with an error in a change of 2.7% among films, against a bar of 2% and 22% for predicting no change", "least_change_taken_as_resolved": "4%"}, "mean coordination number": {"bar": "missed, with an error in a change of 13% (15% among films), against a bar of 10% and 69% for predicting no change", "least_change_taken_as_resolved": "17%"}}}, "atoms_in_the_cell": {"Al": 27, "Ge": 2, "O": 62, "P": 7}, "density_g_per_cm3": 3.169, "youngs_modulus_gpa": 140.325, "mean_coordination": 4.694, "mean_bond_length_angstrom": 1.779, "formation_energy_ev_per_atom": -2.966, "static_dielectric_constant": 7.275, "refractive_index": 1.642, "tauc_gap_ev": 5.685, "bulk_modulus_gpa": 100.937, "shear_modulus_gpa": 55.32, "electronic_dielectric_constant": 2.66, "hse06_gap_between_levels_at_gamma_ev": 5.124, "failures": [], "structure_from_the_learned_potential": {"cubic_cell_side_angstrom": 10.295, "positions_angstrom": {"Al": [[4.116, 4.383, 7.045], [0.037, 5.213, 0.792], [5.36, 5.503, 9.677], [6.07, 3.335, 1.542], [7.98, 8.762, 2.708], [1.235, 6.662, 6.776], [0.229, 4.299, 5.157], [3.025, 6.025, 4.714], [6.896, 7.762, 5.045], [6.906, 5.072, 6.823], [8.894, 8.549, 7.443], [9.03, 2.426, 7.361], [3.822, 1.202, 6.532], [6.422, 0.218, 7.378], [5.044, 0.31, 1.092], [4.608, 8.254, 10.055], [4.331, 2.186, 9.185], [0.47, 10.249, 2.808], [1.059, 2.576, 2.416], [5.652, 4.821, 4.346], [1.285, 1.796, 5.289], [2.022, 0.25, 0.387], [9.897, 9.214, 5.206], [7.286, 8.418, 9.808], [3.845, 2.234, 3.281], [6.807, 2.066, 5.379], [5.093, 9.846, 4.179]], "Ge": [[2.502, 3.515, 0.381], [9.986, 8.174, 0.447]], "O": [[10.173, 2.819, 6.105], [5.214, 3.356, 3.193], [8.082, 7.057, 3.6], [3.881, 2.74, 7.444], [9.917, 10.165, 7.115], [0.617, 6.857, 0.945], [10.087, 1.773, 8.608], [1.569, 7.192, 8.532], [2.538, 6.711, 3.109], [4.451, 7.529, 1.49], [2.747, 5.313, 7.687], [1.682, 5.047, 9.901], [3.064, 7.341, 6.088], [8.174, 8.794, 5.789], [5.526, 5.001, 7.927], [7.339, 9.276, 8.178], [1.842, 0.955, 2.158], [8.275, 4.022, 7.743], [3.334, 9.784, 6.225], [0.694, 3.535, 0.999], [1.716, 1.251, 7.016], [9.77, 1.514, 2.491], [3.989, 3.94, 9.779], [7.733, 0.186, 2.074], [8.094, 6.361, 7.642], [6.07, 7.151, 9.622], [3.111, 1.837, 4.9], [9.217, 5.266, 9.699], [0.07, 5.323, 7.411], [9.238, 8.193, 9.157], [4.785, 0.736, 2.838], [7.88, 1.684, 4.079], [6.005, 9.422, 0.258], [4.963, 0.794, 8.141], [5.359, 8.521, 5.931], [8.291, 8.156, 1.068], [0.098, 7.903, 6.331], [1.427, 5.576, 5.337], [0.698, 0.261, 4.625], [3.8, 8.761, 3.599], [3.703, 6.497, 9.737], [6.5, 6.133, 5.515], [4.168, 8.4, 8.159], [0.552, 9.575, 1.08], [2.839, 3.239, 2.134], [3.584, 9.747, 0.398], [1.328, 10.094, 9.026], [5.286, 1.957, 0.482], [9.327, 5.232, 2.267], [7.589, 1.528, 6.908], [7.695, 2.647, 1.747], [5.545, 0.791, 5.567], [9.594, 9.054, 3.425], [7.06, 4.859, 3.204], [4.048, 4.727, 5.33], [1.0, 3.146, 4.044], [6.517, 8.917, 3.714], [6.244, 4.697, 0.572], [6.422, 3.706, 5.693], [2.611, 1.873, 9.943], [4.774, 6.456, 3.746], [9.018, 5.042, 4.717]], "P": [[8.383, 5.55, 3.401], [8.214, 1.521, 2.586], [2.449, 6.058, 9.005], [3.899, 7.414, 2.864], [0.663, 0.647, 7.982], [3.982, 8.482, 6.677], [9.081, 5.322, 8.21]]}}, "structure_relaxed_by_dft": {"cubic_cell_side_angstrom": 10.295, "positions_angstrom": {"Al": [[4.115, 4.384, 7.046], [0.024, 5.205, 0.789], [5.357, 5.497, 9.676], [6.07, 3.334, 1.542], [7.98, 8.759, 2.709], [1.24, 6.662, 6.776], [0.236, 4.298, 5.158], [3.029, 6.027, 4.718], [6.897, 7.768, 5.049], [6.904, 5.078, 6.82], [8.892, 8.538, 7.442], [9.021, 2.431, 7.36], [3.815, 1.204, 6.532], [6.425, 0.217, 7.383], [5.041, 0.308, 1.088], [4.608, 8.25, 10.055], [4.328, 2.184, 9.182], [0.476, 10.246, 2.81], [1.057, 2.578, 2.412], [5.657, 4.826, 4.345], [1.286, 1.793, 5.291], [2.021, 0.249, 0.384], [9.902, 9.214, 5.21], [7.282, 8.413, 9.809], [3.848, 2.238, 3.288], [6.8, 2.065, 5.374], [5.092, 9.844, 4.177]], "Ge": [[2.503, 3.518, 0.375], [9.989, 8.169, 0.446]], "O": [[10.17, 2.821, 6.106], [5.222, 3.353, 3.195], [8.087, 7.061, 3.598], [3.879, 2.741, 7.44], [9.923, 10.159, 7.11], [0.617, 6.846, 0.944], [10.08, 1.771, 8.603], [1.572, 7.189, 8.534], [2.532, 6.719, 3.113], [4.435, 7.534, 1.491], [2.752, 5.315, 7.69], [1.681, 5.046, 9.901], [3.071, 7.343, 6.089], [8.175, 8.799, 5.787], [5.524, 5.009, 7.923], [7.335, 9.267, 8.177], [1.839, 0.961, 2.15], [8.273, 4.033, 7.737], [3.332, 9.786, 6.244], [0.685, 3.533, 0.997], [1.716, 1.253, 7.018], [9.769, 1.512, 2.494], [3.995, 3.94, 9.769], [7.73, 0.188, 2.091], [8.103, 6.374, 7.635], [6.068, 7.145, 9.631], [3.111, 1.834, 4.901], [9.214, 5.274, 9.689], [0.074, 5.322, 7.415], [9.242, 8.191, 9.155], [4.78, 0.735, 2.836], [7.881, 1.703, 4.079], [6.008, 9.42, 0.264], [4.964, 0.793, 8.142], [5.358, 8.53, 5.928], [8.29, 8.161, 1.067], [0.093, 7.895, 6.33], [1.438, 5.567, 5.346], [0.708, 0.255, 4.624], [3.803, 8.758, 3.605], [3.701, 6.493, 9.74], [6.497, 6.14, 5.514], [4.177, 8.382, 8.157], [0.563, 9.567, 1.086], [2.845, 3.241, 2.133], [3.584, 9.743, 0.39], [1.317, 10.102, 9.029], [5.283, 1.955, 0.482], [9.324, 5.238, 2.265], [7.582, 1.526, 6.907], [7.692, 2.64, 1.745], [5.541, 0.789, 5.56], [9.592, 9.06, 3.428], [7.067, 4.865, 3.21], [4.055, 4.727, 5.33], [0.997, 3.141, 4.045], [6.511, 8.909, 3.711], [6.246, 4.694, 0.569], [6.431, 3.71, 5.691], [2.61, 1.87, 9.941], [4.768, 6.445, 3.734], [9.034, 5.054, 4.715]], "P": [[8.39, 5.555, 3.403], [8.215, 1.523, 2.591], [2.45, 6.056, 9.006], [3.896, 7.414, 2.866], [0.66, 0.648, 7.978], [3.986, 8.484, 6.681], [9.082, 5.327, 8.203]]}}, "run_times": ["melt and quench on the learned potential PET-MAD-S 1.6 (with VASP's single points, to correct its pressure), 6 runs (98 to 101 atoms): 3,210 to 5,504 s each on 4 vCPUs (AMD EPYC, Intel Xeon).", "r²SCAN+rVV10 relaxation in VASP, 6 runs (98 to 101 atoms): 318 to 493 s each on 16 vCPUs (AMD EPYC, Intel Xeon).", "r²SCAN response to a field in VASP, 4 runs (98 to 100 atoms): 621 to 1,128 s each on 16 vCPUs (AMD EPYC, Intel Xeon).", "r²SCAN+rVV10 force constants in VASP, 4 runs (98 to 100 atoms): 742 to 1,140 s each on 16 vCPUs (AMD EPYC).", "r²SCAN+rVV10 elastic constants in VASP, 6 runs (98 to 101 atoms): 1,261 to 1,496 s each on 16 vCPUs (AMD EPYC).", "HSE06 levels in VASP, 4 runs (98 to 100 atoms): 121 to 165 s each on 16 vCPUs (AMD EPYC).", "r²SCAN optical spectrum in VASP, 4 runs (98 to 100 atoms): 412 to 562 s each on 16 vCPUs (AMD EPYC, Intel Xeon)."]}